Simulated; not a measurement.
{"formula": "SnAs2", "space_group": "Pbam", "property": "electric field gradients and quadrupole couplings", "method": {"name": "r²SCAN+rVV10", "program": "dft", "known_error": "In our tests on 74 crystals, 83 quadrupole couplings of various elements lay typically 10% from the measured ones, and within 25% four times in five, though small ones can be far off."}, "notes": ["The gradients are for atoms at rest. Vzz is the tensor's principal value of largest size. A coupling is the size of eQVzz/h, for the isotope's tabulated quadrupole moment Q (Stone, IAEA, INDC(NDS)-0833, 2021). A site's number counts its element's sites in the structure's order.", "Spin–orbit coupling is left out, which can move the gradients at and beside Sn. In our tests it moved some heavy elements' by next to nothing, and Bi's in Bi₂Se₃ by over half."], "caution": "The crystal's structure or ground state is in some doubt; see the notes after the results.", "values": {"sites": {"Sn1": {"Vzz_1e21_V_per_m2": -2.93, "asymmetry": 0.32}, "Sn2": {"Vzz_1e21_V_per_m2": 0.22, "asymmetry": 0.37}, "As1": {"Vzz_1e21_V_per_m2": 1.88, "asymmetry": 0.44, "Vzz_axis": "towards a neighbouring Sn", "isotope": "75As", "quadrupole_coupling_size_MHz": 14.1, "highest_NQR_line_MHz": 7.29}, "As2": {"Vzz_1e21_V_per_m2": -13.2, "asymmetry": 0.42, "Vzz_axis": "at 74° to its shortest bond (to As)", "isotope": "75As", "quadrupole_coupling_size_MHz": 99.6, "highest_NQR_line_MHz": 51.2}, "As3": {"Vzz_1e21_V_per_m2": 5.15, "asymmetry": 0.79, "Vzz_axis": "at 73° to its shortest bond (to Sn)", "isotope": "75As", "quadrupole_coupling_size_MHz": 38.7, "highest_NQR_line_MHz": 21.2}, "As4": {"Vzz_1e21_V_per_m2": -12.5, "asymmetry": 0.34, "Vzz_axis": "at 70° to its shortest bond (to As)", "isotope": "75As", "quadrupole_coupling_size_MHz": 94.2, "highest_NQR_line_MHz": 48.0}}}, "structure": {"cell": {"a": 10.668, "b": 15.559, "c": 3.919}, "sites": [["Sn", "4g", 0.0706, 0.1328, 0], ["Sn", "4h", 0.2165, 0.771, 0.5], ["As", "4g", 0.1246, 0.297, 0], ["As", "4g", 0.2196, 0.5413, 0], ["As", "4h", 0.0783, 0.9112, 0.5], ["As", "4h", 0.1091, 0.6131, 0.5]], "relaxed_in": "r²SCAN+rVV10", "starting_structure": "a guess, made by putting other elements into another crystal's structure, and relaxing or resizing it with learned potentials"}, "ground_state": {"method": "r²SCAN+rVV10", "program": "dft", "energy_above_hull_meV_per_atom": 18, "magnetic_order": "none"}, "notes_on_the_results": {"notes": ["By Löwdin's projections, As2's p orbital along the axis of Vzz holds 1.27 electrons, and the two across it 1.00 each on average; As3's p orbital along the axis of Vzz holds 1.11 electrons, and the two across it 1.21 each on average; As4's p orbital along the axis of Vzz holds 1.26 electrons, and the two across it 1.00 each on average. These counts move charge from anions to cations, so they compare only between sites with like neighbours, and to about 0.03 electron. In our tests such counts followed large changes of a gradient, but not always those of about 10%.", "The remaining notes are on the crystal's structure and ground state.", "At its size, the gap in r²SCAN+rVV10 is typically 20 to 40% too narrow, by our tests, and can be under half the real one."]}, "run_times": {"this_property": ["r²SCAN+rVV10 single point with electric field gradients (24 atoms, 60 k-points): 34 s on 16 vCPUs (Intel Xeon).", "r²SCAN+rVV10 single point (24 atoms, 60 k-points): 54 s on 16 vCPUs (Intel Xeon).", "Together these used 23 vCPU-minutes."]}}